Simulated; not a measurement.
{"formula": "Ba2In6Sn3", "space_group": "P-62m", "property": "Mössbauer parameters", "of": {"nucleus": "119Sn"}, "method": {"name": "r²SCAN", "program": "dft", "known_error": "In our tests its isomer shifts missed 27 measured ones by 0.12 mm/s on average, and its splittings were typically a quarter off, and too large for tin(II)."}, "notes": ["The parameters are for atoms at rest. Velocities are for the γ ray of 23.87 keV. The splitting has the sign of eQVzz, for the excited level's tabulated quadrupole moment Q of −132 mb (Stone, IAEA, INDC(NDS)-0833, 2021).", "The isomer shift is against CaSnO₃ or SnO₂, from the density at the nucleus by a straight line that is fitted to the measured shifts of 27 sites. How well it ranks similar crystals hasn't been tested.", "Spin–orbit coupling is left out, which can move the gradients at and beside In and Sn. In our tests it moved some heavy elements' by next to nothing, and Bi's in Bi₂Se₃ by over half.", "Where the asymmetry is near 1, the signs and Vzz's axis say little.", "The remaining notes are on the crystal's structure and ground state.", "r²SCAN puts grey tin, the reference for Sn, about 0.1 eV per atom too far below white tin, the metal (against the real difference in Mehl et al., arXiv:2010.07168). So a metal's formation energy can be about 0.1 eV too high for each Sn atom, as our fit to measured intermetallics also finds, with a wide scatter. That changes its energy above the hull only where elemental Sn is a competing phase."], "structure": {"cell": {"a": 9.262, "c": 4.682}, "sites": [["Ba", "2c", "1/3", "2/3", 0], ["In", "3f", 0.1891, 0, 0], ["In", "3g", 0.7119, 0, 0.5], ["Sn", "3g", 0.3899, 0, 0.5]], "relaxed_in": "r²SCAN", "starting_structure": "a calculated one from the Alexandria database"}, "values": {"sites": {"Sn": {"isomer_shift_mm_per_s": 2.35, "quadrupole_splitting_mm_per_s": -1.04, "Vzz_1e21_V_per_m2": 11.2, "asymmetry": 0.89, "Vzz_axis": "at right angles to c (towards a neighbouring In)"}}}, "ground_state": {"method": "r²SCAN", "program": "dft", "energy_above_hull_meV_per_atom": 114, "magnetic_order": "none"}, "notes_on_the_results": {"notes": ["By Löwdin's projections, Sn's valence shell holds 1.41 s and 2.72 p electrons, of which the p orbital along the axis of Vzz holds 0.82 electrons, and the two across it 0.95 each on average. These counts move charge from anions to cations, so they compare only between sites with like neighbours, and to about 0.03 electron. In our tests an imbalance of under 0.2 electron followed the gradient poorly. In a few test crystals an s electron was worth about +3.6 mm/s of shift, and a p electron −0.4."]}, "run_times": {"this_property": ["r²SCAN single point with electric field gradients (11 atoms, 686 k-points): 19 s on 16 vCPUs (Intel Xeon).", "r²SCAN single point with electric field gradients (11 atoms, 297 k-points): 58 s on 4 vCPUs (Intel Xeon).", "r²SCAN single point (11 atoms, 396 k-points): 96 s on 4 vCPUs (Intel Xeon).", "Together these used 15 vCPU-minutes."]}}